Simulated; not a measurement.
{"formula": "MgCO3", "space_group": "R-3c", "property": "the electronic and static permittivities, Born charges and optical vibrations at Γ", "method": {"name": "the dielectric response, starting from the crystal as relaxed in LDA", "program": "our DFT code", "run_in": "LDA", "as_run": ["Our DFT code calculated the response to a field and the vibrations at Γ by perturbation theory in LDA, for the relaxed crystal."], "by_quantity": ["birefringence: LDA, of the electrons alone, at long wavelengths; in size", "refractive index: LDA, of the electrons alone, at long wavelengths"], "in_general": "Perturbation theory gives the electronic permittivity and, except in most magnets, the Born charges. Where it can't take the ground state's functional, another stands in. Harmonic vibrations give the ions' part. Against measurements, r²SCAN's electronic permittivity was typically 5% off (HSE06's 2%), at worst 31% high or 66% low, and the top frequency 3%. Across 120 crystals, r²SCAN's static permittivity was typically 4% off below 20, and 21% above. Our DFT code gives the electrons' response and force constants. A repeat uses VASP. Our own scripts take slopes where runs give only forces or Berry phases, impose symmetry and sum rules, find the modes, and apply Gonze and Lee's formulas."}, "notes": ["Our DFT code calculated the response to a field and the vibrations at Γ by perturbation theory in LDA, for the relaxed crystal."], "values": {"electronic_permittivity": 2.85, "static_permittivity": 6.6, "refractive_index": 1.687, "birefringence": 0.191, "lowest_optical_vibration_at_Γ_in_cm⁻¹": 225, "highest_vibration_at_Γ_without_the_longitudinal_shift_in_cm⁻¹": 1475, "highest_vibration_at_Γ_with_the_longitudinal_shift_in_cm⁻¹": 1617}, "structure": {"cell": {"a": 4.598, "c": 14.593}, "sites": [["Mg", "6b", 0, 0, 0], ["C", "6a", 0, 0, 0.25], ["O", "18e", 0.2784, 0, 0.25]], "relaxed_in": "LDA", "starting_structure": "a measured one from the Crystallography Open Database"}, "notes_on_the_results": {"notes": ["Electronic permittivity ε∞, with the ions held: 3.06 in the plane of a and b and 2.43 along c, with a mean of 2.85. Well below the gap and above the vibrations, the mean gives a refractive index of 1.687, and the birefringence is 0.191, with the lower index for a field along c.", "Born charges in e, as means over directions: Mg +2.21, C +2.23 (principal values +0.55, +3.07 and +3.07), O −1.48 (principal values −2.40, −1.22 and −0.83).", "Static permittivity, with the ions free and the cell held: 7.12 in the plane of a and b and 5.52 along c, with a mean of 6.59. Of the 3.74 that the ions add to the mean, 1.42 comes from the vibration at 386 cm⁻¹ (kinetic energy 58% Mg and 37% O), 0.64 from that at 231 cm⁻¹ (68% O and 31% Mg) and 0.53 from that at 226 cm⁻¹ (82% O and 17% Mg). The polar vibrations' mean frequency, weighted by what each adds and taken over inverse squares, is 318 cm⁻¹.", "Optical vibrations at Γ, without the longitudinal shift, run from 225 to 1475 cm⁻¹, and number 27. The lowest one's kinetic energy is 83% O and 17% C, and the highest one's 74% C and 26% O. With the field that a long polar wave brings, the highest frequency in any direction is 1617 cm⁻¹."]}, "run_times": {"this_calculation": ["Our DFT code, LDA DFPT Γ-point phonons, permittivity and Born charges with their ground state (10 atoms, 100 k-points): 67 s on 4 vCPUs (Intel Xeon)."]}}